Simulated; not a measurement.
{"formula": "CdAl4As4Se", "space_group": "R3m", "property": "piezoelectric response", "method": {"name": "r²SCAN, from the Berry phases and stresses of strained cells, the Born charges and the vibrations at Γ, at 0 K", "program": "dft", "known_error": "In our tests of r²SCAN on three crystals like wurtzite, d₃₃ was 2 to 20% from the measured one, and a soft crystal's coefficients, or those whose electrons' and atoms' parts largely cancel, can be much further off."}, "notes": ["The coefficients are the independent ones of one domain, in Voigt's notation, with x along a and y in the plane of a and b. e is for a held strain, and d for a free crystal.", "The remaining notes are on the crystal's structure and ground state.", "The gap in r²SCAN is typically 20 to 30% too narrow, by our tests."], "caution": "Some of these results are doubtful; see the notes after them.", "structure": {"cell": {"a": 4.05, "c": 50.354}, "sites": [["Cd", "3a", 0, 0, 0], ["Al", "3a", 0, 0, 0.1964], ["Al", "3a", 0, 0, 0.4], ["Al", "3a", 0, 0, 0.5944], ["Al", "3a", 0, 0, 0.7982], ["As", "3a", 0, 0, 0.0512], ["As", "3a", 0, 0, 0.2455], ["As", "3a", 0, 0, 0.4491], ["As", "3a", 0, 0, 0.8473], ["Se", "3a", 0, 0, 0.642]], "relaxed_in": "r²SCAN", "starting_structure": "a calculated one, made by putting other elements into a structure from the Materials Project or the Crystallography Open Database and relaxing it with the learned potential PET-OMat"}, "values": {"largest_longitudinal_e_C_per_m2": 0.06, "largest_longitudinal_d_pC_per_N": 0.5, "largest_shear_d_pC_per_N": 0.5, "size_of_hydrostatic_d_pC_per_N": 0.4, "largest_longitudinal_g_mV_m_per_N": 4.9, "largest_thickness_coupling_k2_percent": 0.0, "largest_shear_thickness_coupling_k2_percent": 0.0, "largest_clamped_film_e31f_C_per_m2": 0.02, "largest_harvesting_figure_GPa": 0.0, "e_C_per_m2": {"e15": 0.0, "e22": 0.01, "e31": 0.01, "e33": 0.06}, "d_pC_per_N": {"d15": -0.2, "d22": 0.1, "d31": 0.0, "d33": 0.5}, "elastic_constants_GPa": {"C11": 127, "C12": 43.9, "C13": 38.0, "C33": 143, "C44": 30.9, "C14": -10.6}}, "ground_state": {"method": "r²SCAN", "program": "dft", "energy_above_hull_meV_per_atom": 11, "magnetic_order": "none"}, "notes_on_the_results": {"notes": ["The longitudinal e is largest in size along c, at +0.06 C/m². Of that, −0.74 comes from the electrons with the atoms held, and +0.80 from the atoms' shifts, to which the vibration at 353 cm⁻¹ (79% Al and 20% As, by kinetic energy) gives +0.53.", "A plate's most nearly longitudinal thickness vibration has a coupling k² of under 0.1%, however the plate is cut. A shear thickness vibration's k² is under 0.1% in any cut.", "In a film that its substrate holds in the plane, the transverse coefficient e₃₁,f, which is the charge on its faces for a stretch in the plane, is up to 0.02 C/m² in size, with the film's normal along (x, y, z) = (0.89, 0.00, 0.46). The harvesting figure e₃₁,f²/ε is under 0.1 GPa.", "In size, the largest longitudinal d is 0.5 pC/N, along c. The largest voltage coefficient g of a plate with electrodes on its faces, which is d over the free crystal's permittivity, both along its normal, is 4.9 mV m/N, along c. The largest shear coefficient of any cut is 0.5 pC/N in size, with the field along (x, y, z) = (0.00, −0.57, 0.82), and the shear in a plane that contains the field. The hydrostatic coefficient, which is the polarisation that an equal pressure on all sides gives, is 0.4 pC/N in size. For a field along the polar axis, in whichever sense gives the larger result, the least of the three principal strain coefficients is 0.0 pC/N. That is no further from zero than its error of 0.8 pC/N, so its sign isn't settled.", "No total e here reaches 0.1 C/m², and two programs' values can differ by 0.02 C/m², so e and the figures that follow from it are rough."]}, "run_times": {"this_property": ["r²SCAN DFPT Γ-point phonons, permittivity and Born charges with their ground state (10 atoms, 100 k-points, 675-point k-mesh for the density and further k-points of its own for the field's response): 54 s on 16 vCPUs (AMD EPYC).", "r²SCAN single point with Berry-phase polarisation, 5 runs (10 atoms, 6×6×6 k-mesh): 30 s to 1.7 min each on 4 vCPUs (AMD EPYC), summing to 5.5 min.", "Together these used 37 vCPU-minutes."]}}